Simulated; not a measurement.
{"formula": "SnP2", "space_group": "Cmmm", "property": "Mössbauer parameters", "of": {"nucleus": "119Sn"}, "method": {"name": "r²SCAN", "program": "dft", "known_error": "In our tests its isomer shifts missed 27 measured ones by 0.12 mm/s on average, and its splittings were typically a quarter off, and too large for tin(II)."}, "notes": ["The parameters are for atoms at rest. Velocities are for the γ ray of 23.87 keV. The splitting has the sign of eQVzz, for the excited level's tabulated quadrupole moment Q of −132 mb (Stone, IAEA, INDC(NDS)-0833, 2021).", "The isomer shift is against CaSnO₃ or SnO₂, from the density at the nucleus by a straight line that is fitted to the measured shifts of 27 sites. How well it ranks similar crystals hasn't been tested.", "Spin–orbit coupling is left out, which can move the gradients at and beside Sn. In our tests it moved some heavy elements' by next to nothing, and Bi's in Bi₂Se₃ by over half."], "caution": "The crystal's structure or ground state is in some doubt; see the notes after the results.", "values": {"sites": {"Sn": {"isomer_shift_mm_per_s": 2.69, "quadrupole_splitting_mm_per_s": 1.01, "Vzz_1e21_V_per_m2": -12.1, "asymmetry": 0.17, "Vzz_axis": "along a"}}}, "structure": {"cell": {"a": 3.21, "b": 9.979, "c": 4.42}, "sites": [["Sn", "2a", 0, 0, 0], ["P", "4j", 0, 0.1781, 0.5]], "relaxed_in": "r²SCAN", "starting_structure": "a calculated one from the Alexandria database"}, "ground_state": {"method": "r²SCAN", "program": "dft", "energy_above_hull_meV_per_atom": 80, "magnetic_order": "none"}, "notes_on_the_results": {"notes": ["By Löwdin's projections, Sn's valence shell holds 1.62 s and 2.24 p electrons, of which the p orbital along the axis of Vzz holds 0.88 electrons, and the two across it 0.68 each on average. These counts move charge from anions to cations, so they compare only between sites with like neighbours, and to about 0.03 electron. In our tests such counts followed large changes of a gradient, but not always those of about 10%. In a few test crystals an s electron was worth about +3.6 mm/s of shift, and a p electron −0.4.", "The remaining notes are on the crystal's structure and ground state.", "The crystal lies 80 meV per atom above another structure of this formula, one built by analogy with a form of SiP₂, in space group Pa-3."]}, "run_times": {"this_property": ["r²SCAN single point with electric field gradients (3 atoms, 13,824 k-points): 21 s on 16 vCPUs (Intel Xeon).", "r²SCAN single point with electric field gradients (3 atoms, 5,616 k-points): 28 s on 4 vCPUs (Intel Xeon).", "r²SCAN single point (3 atoms, 3,000 k-points): 22 s on 4 vCPUs (Intel Xeon).", "Together these used 8.9 vCPU-minutes."]}}